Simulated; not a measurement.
{"formula": "Zr6Ni20P13", "space_group": "P-6", "property": "Bader charges", "method": {"name": "r²SCAN, with Bader's analysis of the density", "program": "our DFT code", "known_error": "In our tests on over 100 crystals, our DFT code's and VASP's mean charges of an element differed by 0.01 e in the median, and by about 0.3 e at most, in perchlorates, where our DFT code's match a calculation with all the electrons."}, "notes": ["Sites are numbered by element in the order of the structure's list, and are given only where an element's atoms differ by 0.05 e or more.", "A Bader charge is not an oxidation state: in a salt it's usually smaller, and in an alloy it also counts how the atoms share the space.", "Our own script averages the atoms' charges, and gives any maximum of the density on a bond between two like atoms of a non-metal or metalloid to those atoms.", "Electrons between the atoms, as in an electride, count as an atom's unless the density has a maximum there."], "structure": {"cell": {"a": 12.396, "c": 3.623}, "sites": [["Zr", "3j", 0.14, 0.5246, 0], ["Zr", "3k", 0.1926, 0.1421, 0.5], ["Ni", "1a", 0, 0, 0], ["Ni", "1d", "1/3", "2/3", 0.5], ["Ni", "3j", 0.1053, 0.7515, 0], ["Ni", "3j", 0.3428, 0.0891, 0], ["Ni", "3j", 0.562, 0.1349, 0], ["Ni", "3k", 0.0811, 0.3123, 0.5], ["Ni", "3k", 0.4155, 0.4051, 0.5], ["Ni", "3k", 0.5078, 0.2554, 0.5], ["P", "1e", "2/3", "1/3", 0], ["P", "3j", 0.0528, 0.1938, 0], ["P", "3j", 0.38, 0.2808, 0], ["P", "3k", 0.1933, 0.72, 0.5], ["P", "3k", 0.4344, 0.0489, 0.5]], "relaxed_in": "r²SCAN", "starting_structure": "a measured one from the Crystallography Open Database"}, "values": {"mean_charges_e": {"Zr": 1.73, "Ni": -0.02, "P": -0.78}, "charges_of_unlike_sites_e": {"Ni1": -0.62, "Ni2": -0.61, "Ni3": -0.03, "Ni4": -0.01, "Ni5": 0.07, "Ni6": -0.04, "Ni7": 0.0, "Ni8": 0.31, "P1": -0.4, "P2": -0.89, "P3": -0.71, "P4": -0.9, "P5": -0.73}, "mean_basin_volumes_Å3": {"Zr": 13.0, "Ni": 10.7, "P": 14.6}}, "ground_state": {"method": "r²SCAN", "program": "our DFT code", "energy_above_hull_meV_per_atom": 0, "magnetic_order": "none"}, "run_times": {"this_property": ["Our DFT code, r²SCAN single point with Bader charges (39 atoms, 224 k-points): 2.3 min on 16 vCPUs (AMD EPYC)."]}}